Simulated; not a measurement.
{"formula": "ScCoZn2", "space_group": "Cmcm", "property": "relaxed structure and formation energy", "method": {"name": "r²SCAN", "program": "dft", "known_error": "On magnetic metals in our tests, it missed measured formation enthalpies by 0.08 eV per atom and volumes by 2% on average. Its competing phases and elements may have used any of our builds. Put on one zero, their energies agreed within 0.13 meV per atom in nine of ten, but about one magnetic run in fifty ended in another state."}, "notes": ["A learned potential took the relaxation's first steps, and DFT finished it. No distortion of lower symmetry was looked for, except any that an order of spins or orbitals brings, so the crystal may be unstable against one.", "The hull is built from a list of measured and predicted phases of these elements, in the same method. Most of those were relaxed by a learned potential and then loosely by DFT, which in a few left the potential's cell as it was.", "In our tests the cohesive energies of 22 transition metals missed by 0.4 eV per atom on average, and a compound carries its elements' errors in proportion.", "The states at the Fermi level are averaged over about 0.1 eV.", "The formation energy is relative to hcp Sc (ferromagnetic in r²SCAN, unlike the real metal; the moments lower that metal by about 40 meV per Sc atom), ferromagnetic fcc Co (lower in r²SCAN than its usual form) and hcp Zn.", "Our list of phases has no other structure of this formula, so none was compared.", "r²SCAN puts the magnetic metals Cr, Fe and Co too low in energy beside many of their compounds, so one that has been made can seem unstable, most of all where that element is among its competing phases. In our tests, the formation energies of CoSb, Co₂P, Zr₂Co, HfCo₂, FeGe, FeSi and Cr₃Si lay about 0.1 to 0.2 eV per atom above measured ones, but those of Pt's alloys with Cr or Fe (CrPt₃, FePt, FePt₃ and Fe₃Pt) lay about as far below.", "r²SCAN can give a metal moments that are too large, or that the real one lacks, and can choose the wrong order."], "values": {"formation_energy_eV_per_atom": -0.211, "energy_above_hull_meV_per_atom": 98, "cohesive_energy_eV_per_atom": 3.14, "band_gap_eV": 0.0, "states_at_fermi_level_per_eV_per_atom": 0.46, "unenhanced_sommerfeld_coefficient_mJ_per_K2_per_mol_of_atoms": 1.09, "density_g_per_cm3": 6.39, "volume_Å3_per_atom": 15.25, "magnetic_order": "antiferromagnetic", "kind_of_order_is_decided_in_this_method": true, "net_moment_μB_per_formula_unit": 0.0, "dimensions_of_bonding": 3, "is_polar": false, "nearest_neighbours_Å": {"Co–Zn": 2.47, "Sc–Co": 2.57}, "neighbours": {"Sc": "3 Co (1 at 2.57 and 2 at 2.63 Å), 10 Zn (4 at 2.95, 4 at 3.03 and 2 at 3.08 Å) and 2 Sc at 3.52 Å", "Co": "6 Zn (4 at 2.47 and 2 at 2.54 Å) and 3 Sc (1 at 2.57 and 2 at 2.63 Å)", "Zn": "3 Co (2 at 2.47 and 1 at 2.54 Å), 3 Zn (2 at 2.66 and 1 at 2.72 Å) and 5 Sc (2 at 2.95, 2 at 3.03 and 1 at 3.08 Å)"}, "shortest_distances_of_other_pairs_Å": {"Co–Co": 3.52}, "lowest_mixture_of_other_formulas": [{"formula": "ScZn3", "space_group": "Pnma", "share_of_atoms": 0.625, "formation_energy_eV_per_atom": -0.359, "structure_is_by_analogy": true}, {"formula": "Sc3Co8Zn", "space_group": "R3m", "share_of_atoms": 0.375, "formation_energy_eV_per_atom": -0.224, "structure_is_from": "OQMD"}], "energy_above_that_mixture_meV_per_atom": 98}, "structure": {"cell": {"a": 3.517, "b": 9.056, "c": 7.66}, "sites": [["Sc", "4c", 0, 0.0629, 0.25], ["Co", "4c", 0, 0.7787, 0.25], ["Zn", "8f", 0, 0.3544, 0.0426]], "relaxed_in": "r²SCAN", "before_relaxation": {"source": "a calculated one from the Alexandria database", "space_group": "Cmcm", "cell": {"a": 3.9, "b": 8.855, "c": 7.142}, "sites": [["Sc", "4c", 0, 0.0659, 0.25], ["Co", "4c", 0, 0.7772, 0.25], ["Zn", "8f", 0, 0.3567, 0.0556]]}}, "run_times": {"relaxation_and_ground_state": ["The learned potential PET-OMat, first guess at the structure, which DFT may not use (8 atoms): 13 s on 4 vCPUs (AMD EPYC).", "r²SCAN single point, 10 runs (8 atoms): from 12 s (80 k-points, spin-polarised) to 37 s (400 k-points, spin-polarised, light settings) on 4 vCPUs (AMD EPYC), summing to 3.9 min.", "r²SCAN single point, 15 runs (spin-polarised): from 10 s (16 atoms, 200 k-points, light settings) to 37 s (32 atoms, 144 k-points, light settings) on 16 vCPUs, summing to 4.5 min.", "r²SCAN relaxation, 7 runs (spin-polarised): from 15 s (16 atoms, 168 k-points, 2 steps) to 44 s (16 atoms, 400 k-points, 6 steps) on 16 vCPUs (AMD EPYC), summing to 3.1 min.", "r²SCAN single point with band energies (16 atoms, 400 k-points, bands at 177 k-points, spin-polarised): 46 s on 16 vCPUs (AMD EPYC).", "Together these used 2.5 vCPU-hours."]}}